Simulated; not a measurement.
{"formula": "SrCu2In2", "space_group": "C2/m", "property": "electric field gradients and quadrupole couplings", "method": {"name": "r²SCAN", "program": "dft", "known_error": "In our tests on 74 crystals, 83 quadrupole couplings of various elements lay typically 10% from the measured ones, and within 25% four times in five, though small ones can be far off."}, "notes": ["The gradients are for atoms at rest. Vzz is the tensor's principal value of largest size. A coupling is the size of eQVzz/h, for the isotope's tabulated quadrupole moment Q (Stone, IAEA, INDC(NDS)-0833, 2021).", "Spin–orbit coupling is left out, which can move the gradients at and beside In. In our tests it moved some heavy elements' by next to nothing, and Bi's in Bi₂Se₃ by over half."], "caution": "Some of these results are doubtful; see the notes after them.", "structure": {"cell": {"a": 10.794, "b": 4.326, "c": 5.025, "beta": 105.77}, "sites": [["Sr", "2a", 0, 0, 0], ["Cu", "4i", 0.265, 0, 0.8771], ["In", "4i", 0.3452, 0, 0.4223]], "relaxed_in": "r²SCAN", "starting_structure": "a calculated one from the Alexandria database"}, "values": {"sites": {"Sr": {"Vzz_1e21_V_per_m2": -5.15, "asymmetry": 0.89, "isotope": "87Sr", "quadrupole_coupling_size_MHz": 38.0, "highest_NQR_line_MHz": 5.91}, "Cu": {"Vzz_1e21_V_per_m2": 5.01, "asymmetry": 0.17, "Vzz_axis": "at 83° to its shortest bond (to Cu)", "isotope": "63Cu", "quadrupole_coupling_size_MHz": 26.6, "highest_NQR_line_MHz": 13.4}, "In": {"Vzz_1e21_V_per_m2": -14.7, "asymmetry": 0.43, "isotope": "115In", "quadrupole_coupling_size_MHz": 275, "highest_NQR_line_MHz": 45.2}}}, "ground_state": {"method": "r²SCAN", "program": "dft", "energy_above_hull_meV_per_atom": 83, "magnetic_order": "none"}, "notes_on_the_results": {"notes": ["By Löwdin's projections, Cu's d orbitals hold 9.76 electrons, and dxy + dx²−y² − (dxz + dyz)/2 − dz² is −0.03, with z along the axis of Vzz. These counts move charge from anions to cations, so they compare only between sites with like neighbours, and to about 0.03 electron. A positive imbalance makes Vzz more positive, but uneven p orbitals, which aren't counted, often outweigh it.", "At Sr and In, a coarser mesh of k-points may change the gradient by up to a quarter, or by 0.04 × 10²¹ V/m² where it is small.", "Where the asymmetry is near 1, Vzz's sign and axis say little."]}, "run_times": {"this_property": ["r²SCAN single point with electric field gradients, 2 runs (5 atoms): 16 s (1,750 k-points) and 47 s (3,888 k-points) on 16 vCPUs (Intel Xeon).", "r²SCAN single point (5 atoms, 864 k-points): 71 s on 4 vCPUs (Intel Xeon).", "Together these used 22 vCPU-minutes."]}}